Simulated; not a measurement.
{"formula": "K2Cr3Cl2F6", "space_group": "P2_1/c", "property": "magnetic ordering temperature, exchange couplings and magnons", "method": {"name": "r²SCAN+U (U = 1 eV on Cr) fit to collinear orders' energies, with a classical Monte Carlo", "program": "The DFT code and UppASD 6.0.2", "known_error": "On oxides and fluorides with a U it was mostly too low, and came within a quarter of the measured ordering temperature for 7 of 9 in our first test but only 1 of 11 in a second, where it gave 0.1 to 2 times the measured one, and it was far too high for a ferromagnetic iodide."}, "notes": ["The couplings are from the energies of collinear orders, with the relaxed crystal held. 23 runs were made, in cells of up to 52 atoms. The k-meshes have 12 to 18 points.", "The magnons are from linear spin-wave theory without anisotropy.", "The Curie–Weiss temperature is much rougher than an ordering temperature, and can have the wrong sign where couplings compete.", "A coupling's neighbours are the number of such pairs that an atom of its first site has, on average.", "With the same couplings, quantum spins S would have mean-field and Curie–Weiss temperatures (S + 1)/S times as large as these classical ones.", "With a U the couplings and magnons may still be too strong. Classical spins order too low, which can hide that in the temperature.", "An element's sites are numbered as they come in the structure.", "The remaining notes are on the crystal's structure and ground state.", "In our tests on five chlorides and bromides, the gap in r²SCAN with a U was up to 1.5 eV too narrow. We have tested no fluoride, whose gap may be several eV too narrow.", "r²SCAN+U can choose the wrong magnetic order, or give one to a crystal that really has none."], "caution": "Some of these results are doubtful; see the notes after them.", "values": {"neel_temperature_K": 24, "mean_field_temperature_K": 53, "curie_weiss_temperature_K": -49, "model_keeps_the_order": true, "magnon_bandwidth_meV": 9.9, "fastest_magnon_speed_km_per_s": 3.0, "slowest_magnon_speed_km_per_s": 0.87, "mean_spins_with_what_they_induce_μB": {"Cr1": 4.0, "Cr2": 4.0}, "chief_couplings": [{"pair": "Cr1–Cr2", "distance_Å": 3.32, "neighbours": 2, "spins": "parallel", "J_meV": -2.39}, {"pair": "Cr1–Cr2", "distance_Å": 3.65, "neighbours": 2, "spins": "parallel", "J_meV": 1.55}, {"pair": "Cr1–Cr2", "distance_Å": 5.57, "neighbours": 2, "spins": "opposed", "J_meV": -6.6}, {"pair": "Cr1–Cr2", "distance_Å": 5.95, "neighbours": 2, "spins": "opposed", "J_meV": 0.08}, {"pair": "Cr2–Cr2", "distance_Å": 3.71, "neighbours": 2, "spins": "parallel", "J_meV": 1.13}, {"pair": "Cr2–Cr2", "distance_Å": 5.53, "neighbours": 2, "spins": "opposed", "J_meV": -3.47}, {"pair": "Cr2–Cr2", "distance_Å": 6.57, "neighbours": 2, "spins": "opposed", "J_meV": 0.22}, {"pair": "Cr1–Cr1", "distance_Å": 6.57, "neighbours": 2, "spins": "opposed", "J_meV": -0.21}, {"pair": "Cr1–Cr1", "distance_Å": 6.71, "neighbours": 4, "spins": "parallel", "J_meV": 0.07}, {"pair": "Cr1–Cr1", "distance_Å": 6.74, "neighbours": 2, "spins": "opposed", "J_meV": 0.22}]}, "structure": {"cell": {"a": 6.574, "b": 11.192, "c": 7.419, "beta": 122.76}, "sites": [["K", "4e", 0.3013, 0.0491, 0.6405], ["Cr", "2a", 0, 0, 0], ["Cr", "4e", 0.1585, 0.7463, 0.2761], ["Cl", "4e", 0.3374, 0.1701, 0.0333], ["F", "4e", 0.0533, 0.5832, 0.2911], ["F", "4e", 0.1372, 0.6864, 0.0129], ["F", "4e", 0.259, 0.5924, 0.7451]], "relaxed_in": "r²SCAN+U (U = 1 eV on Cr)", "starting_structure": "a measured one from the Crystallography Open Database"}, "ground_state": {"method": "r²SCAN+U", "program": "dft", "energy_above_hull_meV_per_atom": 0, "magnetic_order": "antiferromagnetic"}, "notes_on_the_results": {"notes": ["They are fitted to E = −Σ J e·e over pairs of unit vectors, so a positive J favours parallel spins. There are 16 couplings, out to 6.7 Å, which take in those of longer bonds. Of the couplings, 6 are too small to tell from none, and taken as none. The fit has no separate term for one bond within that reach, at 6.74 Å, so its coupling is either missing or taken in by others. The fit misses the energies by 0.06 meV per spin, where those energies span 17 meV per spin.", "All of one atom's couplings add up to: Cr1 +11.6, Cr2 +14.4 meV. In such a sum each counts as positive where it favours this order. In the model, parallel spins lie 13 meV per spin above this order, with the structure held.", "In the model this order is stable against every small turn, so no spiral, canting or other order lies lower.", "The remaining notes are on the crystal's structure and ground state.", "The lowest calculated mixture of competing phases rests on the fitted energy of Cr, with which that metal's compounds are usually off by 0.1 eV for each of its atoms, and seldom by over 0.3. Alloys and other metal-rich compounds of Cr are left out in r²SCAN+U, and one of them might lower the mixture."]}, "run_times": {"this_property": ["r²SCAN+U single point, 19 runs (spin-polarised): from 14 s (26 atoms, 18 k-points) to 53 s (52 atoms, 12 k-points) on 16 vCPUs (AMD EPYC), summing to 8.2 min.", "r²SCAN+U single point, 4 runs (26 atoms, 18 k-points, spin-polarised): 30 to 64 s each on 4 vCPUs, summing to 3.2 min.", "UppASD, classical Heisenberg Monte Carlo temperature scan with the model's ground state and spin waves (12 spins and 72 couplings per cell, supercells of some thousands of spins): 19 s on 16 vCPUs (AMD EPYC).", "Together these used 2.5 vCPU-hours."]}}